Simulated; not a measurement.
{"formula": "SrGa2SnO6", "space_group": "R-3", "property": "orbital make-up of the electronic states", "method": {"name": "r²SCAN, with Löwdin's projections of the states", "program": "our DFT code", "known_error": "In our tests on 61 crystals, our DFT code and VASP agreed within 0.05 eV on a centre and 1 point on a share nine times in ten, but another choice of orbitals often changes a share by 10 to 60% of itself, and typically moves a centre by 0.1 eV, or by 0.3 for an early metal's d and 0.7 for a metal's p."}, "notes": ["Our DFT code projects the states on free atoms' orbitals, made orthogonal by Löwdin's method, and our own script averages over energy, so counts and shares are approximate.", "A shell's centre is the mean energy of the middle 80% of its filled states, over all its element's atoms, and its marks are the means around their 10% and 90% points. Its count includes its share of the bonds, so a formally empty shell has one too.", "What a shell has below the lowest energy that is counted, as in the 2s bands of N, O and F, is left out, so its count can be short.", "Energies are from the valence-band top, and states are counted down to −12 eV, or −17 for Ga 4s and Sn 5s. A shell may have gaps between its marks, so its centre is a mean and needn't be a level. Weight in a distant band can pull a mark far out, and the centre too.", "The shares of the highest filled and the lowest empty state are means over any states that are degenerate with them. Those within 0.3 eV can differ, since a flatter band nearby can outweigh that state.", "The empty d shell of Sr is projected on for the shares, and not for the counts.", "The d shell of Sr is wide enough to take in part of the neighbours' states, so its weight in the filled states can be too high.", "These states are calculated without spin–orbit coupling, which would split Sn 5p.", "The remaining notes are on the crystal's structure and ground state.", "The gap in r²SCAN is typically 20 to 30% too narrow, by our tests."], "caution": "Some of these results are doubtful; see the notes after them.", "structure": {"cell": {"a": 5.214, "c": 17.738}, "sites": [["Sr", "3a", 0, 0, 0], ["Ga", "6c", 0, 0, 0.1785], ["Sn", "3b", 0, 0, 0.5], ["O", "18f", 0.0044, 0.3236, 0.8925]], "relaxed_in": "r²SCAN", "starting_structure": "a calculated one from the Open Quantum Materials Database"}, "values": {"filled_shells": {"Ga 4s": {"electrons_per_atom": 0.6, "centre_eV": -4.88, "lower_mark_eV": -7.0, "upper_mark_eV": -3.7}, "Ga 4p": {"electrons_per_atom": 0.7, "centre_eV": -2.78, "lower_mark_eV": -4.1, "upper_mark_eV": -1.2}, "Sn 5s": {"electrons_per_atom": 0.6, "centre_eV": -5.54, "lower_mark_eV": -5.8, "upper_mark_eV": -4.0}, "Sn 5p": {"electrons_per_atom": 0.9, "centre_eV": -3.05, "lower_mark_eV": -4.1, "upper_mark_eV": -1.3}, "O 2p": {"electrons_per_atom": 5.0, "centre_eV": -1.67, "lower_mark_eV": -4.5, "upper_mark_eV": -0.2}}, "shares_within_0.3_eV_of_the_valence_band_top_percent": {"O 2p": 96, "Sr 4d": 1, "the rest": 3}, "shares_within_0.3_eV_of_the_conduction_band_bottom_percent": {"Ga 4s": 15, "Sn 5s": 11, "O 2p": 11, "Sr 4d": 2, "Ga 4p": 1, "the rest": 60}, "shares_of_the_highest_filled_state_percent": {"O 2p": 97, "the rest": 3}, "shares_of_the_lowest_empty_state_percent": {"Ga 4s": 15, "Sn 5s": 11, "O 2p": 8, "Sr 4d": 2, "the rest": 64}}, "ground_state": {"method": "r²SCAN", "program": "our DFT code", "energy_above_hull_meV_per_atom": 40, "magnetic_order": "none"}, "notes_on_the_results": {"notes": ["The rest of the states lies in shells that aren't named, such as most elements' outer s, or in no orbital, as between the atoms. At the conduction-band bottom it is so large that the named shells are a poor description. Most metals' empty p shells aren't projected on, so their neighbours' counts and shares take in part of that weight."]}, "run_times": {"this_property": ["Our DFT code, r²SCAN single point with density of states, 2 runs (10 atoms, 6×6×6 k-mesh, 13×13×13 k-mesh for the density of states): 18 to 29 s each on 16 vCPUs (AMD EPYC).", "Of these, the runs added for the analysis of the shells (methods run: r²SCAN) used 4.8 vCPU-minutes.", "Of these, the runs added for the analysis of the band edges (methods run: r²SCAN) used 7.7 vCPU-minutes.", "A calculation may also rest on runs that weren't added for it."]}}